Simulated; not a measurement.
{"formula": "K2Ti(BO3)2", "space_group": "R-3m", "property": "band gap under pressure", "method": {"name": "r²SCAN, from cells of slightly less and more volume with the shape and atoms relaxed, at 0 K", "program": "dft", "known_error": "In our tests of r²SCAN on nine mostly stiff crystals without moments, the gap's dE/d ln V was on average 1.0 eV from the measured one and its dE/dP 7 meV per GPa, though a soft crystal's error per GPa can be many times that."}, "notes": ["The remaining notes are on the crystal's structure and ground state.", "The gap in r²SCAN is typically 20 to 30% too narrow, by our tests."], "values": {"gap_slope_with_pressure_meV_per_GPa": 15.5, "gap_slope_with_log_volume_eV": -1.07, "least_direct_gap_slope_with_log_volume_eV": -1.07, "hydrostatic_bulk_modulus_GPa": 69.2}, "structure": {"cell": {"a": 5.136, "c": 17.066}, "sites": [["K", "6c", 0, 0, 0.2096], ["Ti", "3a", 0, 0, 0], ["B", "6c", 0, 0, 0.399], ["O", "18h", 0.1547, 0.8453, 0.5992]], "relaxed_in": "r²SCAN", "starting_structure": "a calculated one, made by putting other elements into a structure from the Materials Project or the Crystallography Open Database and relaxing it with the learned potential PET-OMat"}, "ground_state": {"method": "r²SCAN", "program": "dft", "energy_above_hull_meV_per_atom": 3, "band_gap_eV": 2.32, "magnetic_order": "none"}, "notes_on_the_results": {"notes": ["With 2% less and more volume (steps of 0.02 in ln V), and the shape and atoms relaxed, the pressure changes by +1.48 and −1.29 GPa, which is a bulk modulus of 69.2 GPa. Each 1% of volume changes a by 0.11% and c by 0.78%.", "The r²SCAN gap changes by +22 meV when squeezed and by −21 meV when stretched, so dE/d ln V is −1.07 eV and dE/dP is 15.5 meV per GPa.", "The gap stays direct, so the least direct gap has nearly the same slope."]}, "run_times": {"this_property": ["r²SCAN relaxation in a fixed cell, 5 runs (11 atoms, 320 k-points): from 4 s (4 steps) to 5 s (5 steps) on 16 vCPUs, summing to 23 s.", "r²SCAN single point with band energies, 3 runs (11 atoms, 108 k-points, bands at 39 k-points): 10 to 13 s each on 4 vCPUs (Intel Xeon), summing to 36 s.", "Together these used 8.5 vCPU-minutes."]}}